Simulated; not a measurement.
{"formula": "Ca2AgBiS4", "space_group": "Fmm2", "property": "point defect", "of": {"defect": "V on Ca's site"}, "method": {"name": "HSE06 supercell at one k-point, with the atoms held where r²SCAN left them after a search in PBEsol, and corrected for its size", "program": "VASP 6.6.1, with our DFT code for the band gap and the permittivities, and pydefect 0.10.1 for the correction", "known_error": "Twelve levels of V to Ni in five semiconductors, none an oxide or halide, lay 0.2 eV too near the valence band on average and up to 0.75."}, "notes": ["Charges from +3 to −1 were calculated, in a supercell of 48 atoms whose images lie 10.6 Å apart. There, at one mean-value k-point, away from Γ, VASP relaxed 29 defect structures with PBEsol, and then, with r²SCAN, the best at each charge that the defect held. A relaxation stops, often at its first step in the second functional, once it is predicted to gain under 4 meV more in the first or 8 meV in the second, and that gain is counted. One that runs out of steps may have up to 50 meV left. The size correction (after Kumagai and Oba) uses a static permittivity of 26 to 71 by axis.", "Where V has a partly filled d or f shell, its levels are less sure, since its structures and spins come from semilocal functionals, and a hybrid too can misplace such a shell.", "Only the nearest neighbours are listed, so longer bonds may be left out.", "The remaining notes are on the crystal's structure and ground state.", "The ground state's two gaps alone don't show whether spin–orbit coupling has inverted the bands.", "r²SCAN puts Cu's and Ag's filled d levels too high, so such a compound's gap is typically 0.6 to 1.1 eV too narrow, and can close.", "With spin–orbit coupling a gap in r²SCAN is usually too narrow, unless the bands are inverted, so it needn't be nearer the real one than the gap without."], "structure": {"cell": {"a": 8.003, "b": 11.466, "c": 8.03}, "sites": [["Ag", "4a", 0, 0, 0], ["Ca", "8b", 0.25, 0.25, 0.2178], ["Bi", "4a", 0, 0, 0.4846], ["S", "8c", 0, 0.2459, 0.4687], ["S", "8d", 0.2394, 0, 0.7117]], "relaxed_in": "r²SCAN", "starting_structure": "a calculated one from the Alexandria database"}, "values": {"host_band_gap_eV": 1.31, "stable_charges": [1, 0], "transition_levels": [{"charges": "+1/0", "above_valence_band_eV": 0.27, "below_conduction_band_eV": 1.04}]}, "ground_state": {"method": "r²SCAN", "program": "our DFT code", "energy_above_hull_meV_per_atom": 13, "magnetic_order": "none"}, "notes_on_the_results": {"notes": ["VASP then ran HSE06 on four of the defect's structures and on the perfect cell, with the atoms held. Those are the states that were stable in r²SCAN or might become so, with any other spin that lay lowest in PBEsol but that neither of the two could hold, and the hybrid hasn't tested any other charge. The valence-band top is the perfect cell's highest level, moved by r²SCAN's step from its k-point to the true top, and the gap of 1.3 eV is HSE06's by our DFT code. These values leave out spin–orbit coupling, which narrows the ground state's gap by 0.68 eV.", "As the Fermi level rises through the gap, the defect's charge goes from +1 to 0. (+1/0) lies 0.27 eV above the valence-band top and 1.04 eV below the conduction-band bottom. No negative state was found to be stable in the gap.", "Counting from the valence-band top, the study from r²SCAN's energies, in the same gap, has (+2/+1) at 0.12 eV; (+1/0) at 0.51 eV.", "At a charge of +1, with two unpaired electrons and 90% of the atoms' spin on one V, it has 6 S at 2.46 to 2.69 Å, where Ca had 6 S at 2.83 to 2.87 Å. At a charge of 0, with three unpaired electrons and 96% of the atoms' spin on one V, it has 6 S at 2.64 to 2.72 Å, where Ca had 6 S at 2.83 to 2.87 Å."]}, "run_times": {"this_property": ["Our DFT code, r²SCAN single point (8 atoms, 4×4×4 k-mesh): 14 s on 4 vCPUs (AMD EPYC).", "Our DFT code, HSE06 single point with band energies (8 atoms, 75 k-points, bands at 7 k-points): 79 s on 16 vCPUs (AMD EPYC).", "Our DFT code, HSE06 single point (8 atoms, 75 k-points): 37 s on 16 vCPUs (AMD EPYC).", "Our DFT code, r²SCAN single point with band energies (8 atoms, 5×5×5 k-mesh, bands at 4 k-points): 10 s on 4 vCPUs (AMD EPYC).", "Our DFT code, r²SCAN DFPT Γ-point phonons, permittivity and Born charges with their ground state (8 atoms, 128 k-points, 9×9×9 k-mesh for the density and further k-points of its own for the field's response): 2.1 min on 16 vCPUs (AMD EPYC).", "Our DFT code, r²SCAN DFPT Γ-point phonons with their ground state (8 atoms, 432 k-points): 50 s on 16 vCPUs (AMD EPYC).", "pydefect, finite-size charge corrections, 35 runs: 2 to 5 s each on 4 vCPUs, summing to 96 s.", "Its runs, timed or not, include those on the perfect crystal, and the semilocal search for the defect's structures."]}}